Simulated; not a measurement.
{"formula": "KNiF3", "space_group": "Pm-3m", "property": "relaxed structure and ground state", "method": {"name": "r²SCAN+rVV10", "program": "dft", "in_general": "The crystal is relaxed with density functional theory in a plane-wave PAW code, using r²SCAN+rVV10, with spin. That is r²SCAN, a meta-GGA functional, with the nonlocal rVV10 term for dispersion forces. DFT starts from a learned potential's guess (PET-MAD or PET-OMat) where that lies near the starting structure, and from the starting structure too where the guess goes far. A few collinear magnetic orders are tried wherever a moment survives, and the relaxation keeps the starting symmetry unless such an order lowers it. All this is at 0 K, for perfectly ordered crystals, without zero-point energy, spin–orbit coupling or a Hubbard U."}, "values": {"volume_Å3_per_atom": 12.58, "density_g_per_cm3": 4.09, "formation_energy_eV_per_atom": -2.678, "cohesive_energy_eV_per_atom": 4.38, "band_gap_eV": 3.26, "least_direct_gap_eV": 3.28, "magnetic_order": "antiferromagnetic", "net_spin_moment_μB_per_formula_unit": 0.0, "largest_atomic_spin_moment_μB": 1.68}, "structure": {"cell": {"a": 3.977}, "sites": [["K", "1a", 0, 0, 0], ["Ni", "1b", 0.5, 0.5, 0.5], ["F", "3c", 0, 0.5, 0.5]], "relaxed_in": "r²SCAN+rVV10", "starting_structure": "a measured one from the Crystallography Open Database", "before_relaxation": {"space_group": "Pm-3m", "cell": {"a": 4}, "sites": [["K", "1a", 0, 0, 0], ["Ni", "1b", 0.5, 0.5, 0.5], ["F", "3c", 0, 0.5, 0.5]]}}, "measured": ["Measured at an unlisted temperature: a = 4.000 Å (Wyckoff, The Structure of Crystals, second edition, 1931; COD 5910032). Cells that old were often given in kX units, and so may be 0.2% too short. The relaxed volume is 1.7% smaller."], "notes_on_the_results": {"notes": ["Relaxed KNiF₃: space group Pm-3m, 5 atoms in the primitive cell, 12.58 Å³ per atom, 4.09 g/cm³", "Neighbours: K has 12 F at 2.81 Å [KF₁₂ cuboctahedron]. Ni has 6 F at 1.99 Å [NiF₆ octahedron]. F has 2 Ni at 1.99 Å (180° apart) and 4 K at 2.81 Å. The shortest K–Ni distance is 3.44 Å, K–K 3.98 Å and Ni–Ni 3.98 Å.", "Formation energy: −2.678 eV per atom, from bcc K (space group Im-3m), ferromagnetic fcc Ni (space group Fm-3m) and F₂ molecules.", "Magnetism: antiferromagnetic, with no net moment. Spins are opposed in all of the Ni–Ni pairs at 3.98 Å and in none at 5.62 Å. The spins form alternating (111) layers, 2.3 Å apart. The pairs that F bridges at over 140° are Ni–F–Ni at 3.98 Å (180°), all opposed. The moments within atomic spheres, whose radii are about 0.4 of each atom's shortest bond and so grow with it, are Ni ±1.68 μB.", "This is the lowest state found from five collinear starts. On the structure relaxed from parallel spins, rougher runs with fewer k-points give the states these energies in meV per Ni, by the share of Ni–Ni pairs that are opposed: this order (all at 3.99 Å), −118; 2/3 at 3.99 Å, −81; 1/3 at 3.99 Å, −42; parallel, 0. With each relaxed and with the full k-points, this state lies 120 meV per Ni below parallel spins. The list leaves out the state without moments, which lies at +1357.", "Band gap (r²SCAN+rVV10): 3.26 eV, indirect. The least direct gap is 3.28 eV. That is in the zone of the magnetic cell, which is twice as large as the crystal's primitive cell and folds its bands."]}, "run_times": {"this_calculation": ["r²SCAN+rVV10 single point, 10 runs: from 4 s (5 atoms, 128 k-points, spin-polarised) to 9 s (10 atoms, 64 k-points, spin-polarised, light settings) on 4 vCPUs, summing to 52 s.", "r²SCAN+rVV10 relaxation, 2 runs (spin-polarised, 5 steps): 6 s (5 atoms, 128 k-points) and 7 s (10 atoms, 4×4×4 k-mesh) on 4 vCPUs (AMD EPYC).", "r²SCAN+rVV10 single point with band energies, 2 runs (10 atoms, 7×7×7 k-mesh, spin-polarised): 7 s (bands at 6 k-points) and 8 s (bands at 33 k-points) on 4 vCPUs (AMD EPYC).", "Together these used 5.3 vCPU-minutes."]}}